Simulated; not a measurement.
{"formula": "CaMgGe2O6", "space_group": "C2/c", "property": "point defect", "of": {"defect": "Eu on Ca's site"}, "method": {"name": "HSE06 supercell at one k-point, with the atoms held where r²SCAN left them after a search in PBEsol, and corrected for its size", "program": "VASP 6.6.1, with our DFT code for the band gap and the permittivities, and pydefect 0.10.1 for the correction", "known_error": "Levels of a 4f shell weren't checked against measurement, but in r²SCAN Eu's lay 1.1 and 2.9 eV nearer the valence band, in two crystals, than an empirical model of spectra puts them."}, "notes": ["Charges from +3 to −1 were calculated, in a supercell of 80 atoms whose images lie 10.1 Å apart. There, at one mean-value k-point, away from Γ, VASP relaxed 15 defect structures with PBEsol, and then, with r²SCAN, the best at each charge that the defect held. A relaxation stops, often at its first step in the second functional, once it is predicted to gain under 4 meV more in the first or 8 meV in the second, and that gain is counted. One that runs out of steps may have up to 50 meV left. The size correction (after Kumagai and Oba) uses a static permittivity of 8.4 to 9.5 by axis.", "Where Eu has a partly filled d or f shell, its levels are less sure, since its structures and spins are r²SCAN's, and a hybrid too can misplace such a shell. Spin–orbit coupling is left out, though it is strong in the f shell of Eu.", "Each charge's spin was set by Hund's rule. Only the nearest neighbours are listed, so longer bonds may be left out.", "The remaining notes are on the crystal's structure and ground state.", "The gap in r²SCAN is typically 20 to 30% too narrow, by our tests."], "caution": "Some of these results are doubtful; see the notes after them.", "structure": {"cell": {"a": 10.124, "b": 8.95, "c": 5.432, "beta": 105.28}, "sites": [["Ca", "4e", 0, 0.1949, 0.25], ["Mg", "4e", 0, 0.5886, 0.25], ["Ge", "8f", 0.2156, 0.0991, 0.7727], ["O", "8f", 0.1081, 0.4089, 0.1333], ["O", "8f", 0.1355, 0.2633, 0.6591], ["O", "8f", 0.1411, 0.0286, 0.0144]], "relaxed_in": "r²SCAN", "starting_structure": "a calculated one from the Materials Cloud three-dimensional crystals database, as copied in the data set Massive Atomic Diversity"}, "values": {"host_band_gap_eV": 5.17, "stable_charges": [1, 0], "transition_levels": [{"charges": "+1/0", "above_valence_band_eV": 3.43, "below_conduction_band_eV": 1.74}]}, "ground_state": {"method": "r²SCAN", "program": "our DFT code", "energy_above_hull_meV_per_atom": 0, "magnetic_order": "none"}, "notes_on_the_results": {"notes": ["VASP then ran HSE06 on three of the defect's structures and on the perfect cell, with the atoms held. Those are the states that were stable in r²SCAN or might become so, and the hybrid hasn't tested any other charge. The valence-band top is the perfect cell's highest level, moved by r²SCAN's step from its k-point to the true top, and the gap of 5.2 eV is HSE06's by our DFT code.", "As the Fermi level rises through the gap, the defect's charge goes from +1 to 0. (+1/0) lies 3.43 eV above the valence-band top and 1.74 eV below the conduction-band bottom. No negative state was found to be stable in the gap.", "Counting from the valence-band top, the study from r²SCAN's energies, in the same gap, has (+1/0) at 3.24 eV.", "At a charge of +1, with six unpaired electrons and 99% of the atoms' spin on one Eu, it has 8 O at 2.31 to 2.62 Å, where Ca had 8 O at 2.36 to 2.65 Å. At a charge of 0, with seven unpaired electrons and 99% of the atoms' spin on one Eu, it has 8 O at 2.45 to 2.63 Å, where Ca had 8 O at 2.36 to 2.65 Å.", "In HSE06 some of the charge is in a band at a charge of −1, so that state is left out.", "HSE06 often makes so wide a gap too narrow, by a few tenths of an eV or, in the widest, by over 2 eV, so levels may lie further from one edge or both than is given, and one just inside the true gap may be missed."]}, "run_times": {"this_property": ["Our DFT code, r²SCAN single point (20 atoms, 48 k-points): 13 s on 4 vCPUs (AMD EPYC).", "Our DFT code, HSE06 single point with band energies (20 atoms, 30 k-points, bands at 1 k-point): 58 s on 16 vCPUs (AMD EPYC).", "Our DFT code, r²SCAN single point with band energies (20 atoms, 90 k-points, bands at 4 k-points): 18 s on 4 vCPUs (AMD EPYC).", "Our DFT code, r²SCAN DFPT Γ-point phonons, permittivity and Born charges with their ground state (20 atoms, 48 k-points, further k-points of its own for the field's response): 53 s on 16 vCPUs (Intel Xeon).", "pydefect, finite-size charge corrections, 19 runs: 1 to 2 s each on 4 vCPUs, summing to 37 s.", "Its runs, timed or not, include those on the perfect crystal, and the semilocal search for the defect's structures."]}}